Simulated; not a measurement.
{"material": "amorphous SiO₂/largely crystalline HfO₂ with an oxide layer of 50% Ce and 50% In", "family": "dipole layers between amorphous silica and largely crystalline hafnia", "design": {"dopant": "Ce", "codopant": "In", "share": 50}, "added_cations_1e14_per_cm2": {"Ce": 3.63, "In": 3.63}, "method": "Learned potentials made this structure. NEP89 quenched the two films, and PET-MAD relaxed them, and then, with every mass set to 25 u, melted the middle of the stack at 5000 K, held it at 3200 K for 4.5 ps, cooled it to 1400 K in 9 ps and then to 100 K, and relaxed it. r²SCAN at 500 eV (PAW, Γ point, dipole correction) then relaxed it for up to 12 steps, towards 0.12 eV/Å. Atoms tagged 0 stayed where the potentials put them, and those tagged 2 moved as one body. The undoped stacks' and crystalline oxides' values were calculated beforehand in the DFT code, with the same PAW files. A threshold shift is the vacuum step of a blank, which is the same stack with a layer of HfO₂, less this stack's.", "check_against_measurements": "This method missed its check: for six elements, differences between mean shifts were 0.32 V off, where 0.25 was allowed and predicting no change gives 0.44. That supports a large change's direction, and not its size. The other quantities are unchecked. No measured shift was compared for Ce. No measured shift was compared for In.", "limits": "There is no silicon channel, gate metal or fixed charge, and the layer was put at the interface by hand. The potentials have no explicit long-range electrostatics. PET-MAD's energies favour large dipoles more than r²SCAN's do, so it probably exaggerates differences between layers. The slab's free faces can set its gap. The melt's height is fixed by an assumed volume for each oxide, which the added thickness mostly repeats.", "note": "This is one small glass. Its step scatters from glass to glass by 0.6 to 1.2 V, depending on the layer, so only the mean of many is a prediction. A state's shares are as the DFT code divides it among the atoms, and another division would give other shares.", "zero_of_the_shifts": "The blank only adds HfO₂ to HfO₂, which should shift nothing, yet its vacuum step lies 0.26 ± 0.05 V from that of the stack with no layer, for an unknown cause. So the zero of these shifts is unsure by about that much, and those from the blank were mostly more negative than the measured ones.", "threshold_shift_of_all_cells_V": {"mean": -0.339, "standard_error": 0.061, "cells": 121, "mean_from_the_stack_with_no_layer": -0.083}, "r2SCAN": {"vacuum_step_hafnia_less_silica_eV": -0.332, "slab_gap_eV": 1.462, "highest_filled_state_shares": {"O": 0.95, "Si": 0.0, "Hf": 0.05, "Ce": 0.0, "In": 0.0}, "lowest_empty_state_shares": {"O": 0.03, "Si": 0.0, "Hf": 0.0, "Ce": 0.97, "In": 0.0}, "threshold_shift_V": -1.295, "largest_force_left_eV_per_angstrom": 0.11, "dopants": {"Ce": {"effective_coordination_number": 4.4, "oxygen_bond_angstrom": 2.17, "share_of_its_oxygens_on_Si": 0.37, "share_of_its_oxygens_on_Hf": 0.63}, "In": {"effective_coordination_number": 4.81, "oxygen_bond_angstrom": 2.128, "share_of_its_oxygens_on_Si": 0.19, "share_of_its_oxygens_on_Hf": 0.69}}, "Si_O_Si_bridges": 43, "oxygens_on_one_Si": 10, "O_O_bonds": 0}, "structure_from_the_learned_potentials": {"cell_angstrom": [10.5, 10.5, 29.0], "elements": "O O O Si O Si Si Si O O O O O O Si O Si Si O O O O O O Si O Si O O Si Si Si O Si O O O Si Si O O O O O O O O Si O O O Si O Si O O O O O O Si O Si O Si O Si O Si O Si O O O O O O O Hf O O O O O O Hf Hf Hf O Hf O Hf O O Hf O O O O O O O O O O Hf O O Hf O O O O Hf O Hf Hf O O O O Hf O Hf O O Hf O O O Hf Hf O O Hf Hf Hf Hf O Hf Hf O O Hf O Ce Ce O O O O O In Ce In O In O O O O In O O O Ce", "tags": "1010001111111110011110001100010101011111001110111010111000000010011100001121121121221222111112221212112112221122111122222121122111112122222122211111111111111111111111", "positions_angstrom": [[3.62, 9.357, 11.261], [4.009, 0.845, 5.604], [10.11, 0.731, 16.218], [4.506, 9.771, 5.719], [3.148, 3.468, 6.072], [2.521, 4.906, 6.668], [3.096, 4.882, 9.614], [8.752, 2.924, 9.109], [6.773, 0.598, 11.848], [0.43, 6.816, 12.229], [8.082, 10.058, 14.986], [8.819, 8.514, 12.522], [1.878, 5.578, 10.431], [9.894, 8.495, 16.092], [9.674, 9.947, 15.366], [4.399, 2.02, 7.964], [7.486, 9.611, 5.91], [3.741, 1.904, 9.477], [1.447, 1.605, 13.82], [2.753, 0.641, 9.708], [8.557, 6.089, 12.054], [7.993, 0.663, 5.769], [10.472, 0.589, 6.154], [8.596, 8.468, 5.496], [6.425, 0.964, 10.315], [6.939, 5.597, 10.247], [9.773, 7.464, 6.052], [3.448, 8.718, 5.008], [9.188, 4.302, 8.182], [0.474, 0.617, 12.976], [3.411, 1.947, 6.667], [4.186, 8.126, 12.112], [0.634, 7.739, 5.163], [9.468, 3.011, 11.972], [2.069, 1.305, 7.325], [1.203, 10.385, 11.712], [2.253, 4.78, 12.991], [9.506, 7.36, 11.642], [1.838, 5.972, 12.036], [7.343, 2.222, 9.718], [2.666, 6.396, 5.96], [0.243, 10.16, 8.549], [9.634, 7.926, 10.112], [2.979, 3.285, 9.831], [10.179, 3.981, 12.997], [9.349, 5.873, 5.979], [6.033, 10.101, 9.479], [2.245, 9.878, 10.594], [1.614, 8.58, 9.775], [8.902, 1.745, 8.047], [4.993, 1.803, 10.501], [9.834, 4.478, 6.693], [4.405, 5.57, 10.229], [7.316, 5.092, 11.784], [9.782, 3.071, 10.352], [1.863, 9.152, 6.848], [10.144, 7.732, 7.629], [6.03, 9.548, 5.138], [9.42, 3.087, 5.888], [0.948, 4.583, 6.842], [9.185, 1.55, 6.447], [3.348, 5.159, 8.025], [5.651, 6.554, 10.058], [7.209, 9.273, 7.473], [2.166, 7.961, 5.734], [4.629, 8.527, 13.624], [0.143, 8.556, 8.988], [7.892, 3.54, 11.925], [1.078, 0.036, 7.209], [4.611, 9.432, 7.317], [5.838, 8.989, 8.271], [5.655, 7.423, 8.66], [0.045, 4.722, 15.824], [1.357, 6.986, 14.891], [1.694, 4.344, 23.94], [4.156, 1.498, 13.519], [8.264, 7.675, 19.755], [4.133, 0.835, 23.99], [3.163, 1.187, 15.14], [0.556, 4.36, 20.461], [1.729, 2.597, 21.983], [0.283, 2.932, 18.295], [1.693, 0.844, 23.936], [6.946, 7.838, 23.94], [8.678, 6.465, 17.083], [5.571, 4.338, 22.466], [0.322, 4.341, 22.464], [8.239, 6.087, 23.564], [3.413, 9.809, 18.792], [7.119, 2.731, 19.76], [7.267, 7.277, 14.691], [1.558, 6.019, 19.812], [8.224, 2.476, 17.858], [4.136, 4.337, 23.99], [5.57, 0.836, 22.468], [9.384, 0.84, 23.992], [5.189, 4.37, 16.087], [1.731, 9.589, 21.982], [8.231, 4.559, 19.335], [9.386, 4.339, 23.99], [8.49, 9.608, 18.205], [0.474, 7.825, 20.335], [9.702, 2.592, 22.174], [6.831, 2.076, 14.431], [2.571, 9.814, 15.366], [8.237, 9.587, 23.566], [9.707, 9.592, 22.176], [4.454, 2.587, 22.177], [7.22, 9.594, 19.814], [5.912, 6.415, 18.173], [6.981, 6.09, 21.981], [9.705, 6.089, 22.171], [7.934, 4.353, 16.103], [6.961, 6.064, 19.867], [5.738, 7.882, 20.328], [9.384, 4.416, 17.559], [8.236, 2.589, 23.567], [4.456, 9.586, 22.174], [6.982, 9.583, 21.983], [6.945, 4.341, 23.937], [1.695, 7.838, 23.934], [4.713, 0.814, 18.437], [1.732, 6.086, 21.978], [3.04, 8.014, 14.988], [2.739, 4.55, 19.046], [4.456, 6.087, 22.174], [0.32, 0.842, 22.467], [5.884, 9.565, 18.277], [0.875, 0.84, 20.213], [5.907, 4.35, 20.415], [1.776, 9.383, 19.84], [1.632, 2.78, 19.764], [9.387, 7.837, 23.987], [8.263, 0.936, 20.017], [0.323, 7.838, 22.462], [5.574, 7.836, 22.467], [2.987, 6.086, 23.562], [2.986, 2.588, 23.565], [4.136, 7.836, 23.991], [9.662, 7.877, 18.242], [2.987, 9.585, 23.564], [6.979, 2.587, 21.984], [6.943, 0.838, 23.937], [4.574, 7.994, 18.492], [4.742, 1.183, 16.433], [9.751, 0.884, 18.314], [9.81, 6.532, 14.951], [6.02, 4.927, 12.693], [5.701, 2.694, 18.317], [4.027, 7.546, 16.591], [3.104, 2.006, 18.665], [2.939, 7.504, 19.576], [6.577, 5.98, 16.194], [7.039, 9.083, 13.532], [6.625, 2.722, 16.348], [2.97, 7.12, 12.415], [1.213, 3.682, 14.383], [5.53, 7.605, 11.331], [0.015, 9.932, 13.969], [9.697, 1.462, 12.414], [5.749, 0.856, 20.258], [3.761, 3.766, 17.43], [2.543, 2.98, 15.868], [0.248, 6.065, 18.33], [0.593, 9.393, 18.295], [5.767, 2.625, 12.891]]}, "structure_after_r2SCAN": {"cell_angstrom": [10.5, 10.5, 29.0], "elements": "O O O Si O Si Si Si O O O O O O Si O Si Si O O O O O O Si O Si O O Si Si Si O Si O O O Si Si O O O O O O O O Si O O O Si O Si O O O O O O Si O Si O Si O Si O Si O Si O O O O O O O Hf O O O O O O Hf Hf Hf O Hf O Hf O O Hf O O O O O O O O O O Hf O O Hf O O O O Hf O Hf Hf O O O O Hf O Hf O O Hf O O O Hf Hf O O Hf Hf Hf Hf O Hf Hf O O Hf O Ce Ce O O O O O In Ce In O In O O O O In O O O Ce", "tags": "1010001111111110011110001100010101011111001110111010111000000010011100001121121121221222111112221212112112221122111122222121122111112122222122211111111111111111111111", "positions_angstrom": [[3.776, 9.396, 11.088], [4.009, 0.845, 5.604], [10.399, 1.13, 16.092], [4.506, 9.771, 5.719], [3.148, 3.468, 6.072], [2.521, 4.906, 6.668], [3.245, 4.906, 9.629], [8.79, 2.935, 9.092], [6.926, 0.644, 11.77], [0.658, 6.997, 12.238], [8.345, 10.419, 14.943], [9.085, 8.689, 12.568], [2.152, 5.739, 10.487], [10.123, 8.876, 16.1], [9.928, 10.307, 15.337], [4.399, 2.02, 7.964], [7.486, 9.611, 5.91], [3.78, 1.938, 9.485], [1.697, 1.788, 13.651], [2.781, 0.688, 9.659], [8.784, 6.248, 12.135], [7.993, 0.663, 5.769], [10.472, 0.589, 6.154], [8.596, 8.468, 5.496], [6.476, 1.0, 10.267], [7.199, 5.744, 10.239], [9.773, 7.464, 6.052], [3.448, 8.718, 5.008], [9.188, 4.302, 8.182], [0.704, 0.749, 12.908], [3.411, 1.947, 6.667], [4.392, 8.28, 12.049], [0.634, 7.739, 5.163], [9.687, 3.074, 11.863], [2.069, 1.305, 7.325], [1.364, 10.393, 11.685], [2.494, 4.988, 13.064], [9.712, 7.513, 11.689], [2.062, 6.146, 12.087], [7.357, 2.318, 9.717], [2.666, 6.396, 5.96], [0.243, 10.16, 8.549], [9.738, 7.971, 10.127], [3.028, 3.319, 9.869], [10.506, 4.074, 12.753], [9.349, 5.873, 5.979], [6.071, 10.132, 9.45], [2.35, 9.893, 10.521], [1.706, 8.609, 9.698], [8.902, 1.745, 8.047], [5.043, 1.809, 10.488], [9.834, 4.478, 6.693], [4.683, 5.408, 10.154], [7.585, 5.247, 11.777], [9.92, 3.005, 10.24], [1.863, 9.152, 6.848], [10.144, 7.732, 7.629], [6.03, 9.548, 5.138], [9.42, 3.087, 5.888], [0.948, 4.583, 6.842], [9.185, 1.55, 6.447], [3.348, 5.159, 8.025], [5.811, 6.544, 10.042], [7.209, 9.273, 7.473], [2.166, 7.961, 5.734], [4.879, 8.823, 13.49], [0.204, 8.563, 8.966], [8.142, 3.693, 11.843], [1.078, 0.036, 7.209], [4.611, 9.432, 7.317], [5.838, 8.989, 8.271], [5.655, 7.423, 8.66], [0.192, 5.037, 15.682], [1.598, 7.323, 14.924], [1.912, 4.782, 23.808], [4.43, 1.666, 13.456], [8.474, 8.095, 19.68], [4.351, 1.273, 23.858], [3.368, 1.448, 15.05], [0.781, 4.796, 20.329], [1.947, 3.035, 21.851], [0.512, 3.346, 18.188], [1.911, 1.282, 23.804], [7.164, 8.276, 23.809], [8.904, 6.855, 17.018], [5.788, 4.776, 22.335], [0.54, 4.778, 22.332], [8.457, 6.525, 23.432], [3.64, 10.213, 18.645], [7.329, 3.153, 19.642], [7.418, 7.668, 14.652], [1.8, 6.429, 19.674], [8.465, 2.908, 17.739], [4.354, 4.775, 23.859], [5.788, 1.274, 22.336], [9.601, 1.278, 23.86], [5.346, 4.728, 15.936], [1.949, 10.026, 21.85], [8.46, 4.972, 19.25], [9.604, 4.777, 23.858], [8.733, 10.015, 18.125], [0.688, 8.24, 20.181], [9.92, 3.03, 22.042], [7.051, 2.381, 14.321], [2.845, 10.066, 15.301], [8.455, 10.025, 23.434], [9.925, 10.03, 22.045], [4.672, 3.025, 22.045], [7.437, 10.018, 19.692], [6.13, 6.808, 18.083], [7.198, 6.527, 21.849], [9.923, 6.527, 22.039], [8.096, 4.784, 16.022], [7.186, 6.474, 19.757], [5.941, 8.314, 20.19], [9.587, 4.798, 17.479], [8.454, 3.027, 23.435], [4.673, 10.024, 22.042], [7.2, 10.021, 21.852], [7.163, 4.779, 23.805], [1.913, 8.276, 23.802], [4.937, 1.219, 18.318], [1.949, 6.524, 21.846], [3.314, 8.278, 14.889], [2.958, 4.96, 18.902], [4.674, 6.524, 22.042], [0.537, 1.28, 22.335], [6.117, 9.98, 18.136], [1.103, 1.268, 20.082], [6.119, 4.77, 20.278], [2.012, 9.805, 19.712], [1.86, 3.206, 19.658], [9.605, 8.275, 23.855], [8.47, 1.366, 19.902], [0.54, 8.276, 22.33], [5.792, 8.274, 22.335], [3.204, 6.524, 23.431], [3.203, 3.026, 23.434], [4.353, 8.274, 23.859], [9.906, 8.285, 18.217], [3.205, 10.023, 23.433], [7.197, 3.025, 21.852], [7.16, 1.275, 23.805], [4.812, 8.409, 18.381], [4.947, 1.556, 16.309], [9.987, 1.304, 18.222], [10.04, 6.949, 14.979], [6.286, 5.094, 12.681], [5.94, 3.082, 18.174], [4.371, 7.854, 16.448], [3.33, 2.412, 18.564], [3.159, 7.931, 19.436], [6.694, 6.36, 16.109], [7.269, 9.431, 13.511], [6.839, 3.122, 16.209], [3.179, 7.315, 12.488], [1.327, 3.862, 14.329], [5.651, 7.613, 11.275], [0.276, 10.118, 13.966], [9.876, 1.539, 12.374], [5.955, 1.277, 20.134], [3.936, 4.114, 17.28], [2.705, 3.222, 15.765], [0.499, 6.468, 18.18], [0.824, 9.826, 18.191], [5.962, 2.831, 12.764]]}, "run_times": ["melt and quench of 2 cells with the learned potential PET-MAD, 64 runs (166 atoms): 2,064 to 6,425 s each on 4 vCPUs (AMD EPYC, Intel Xeon).", "r²SCAN relaxation, 127 runs (166 atoms): 439 to 4,465 s each on 16 vCPUs (AMD EPYC, Intel Xeon).", "HSE06 single point, 4 runs (166 atoms): 802 to 1,595 s each on 16 vCPUs (AMD EPYC, Intel Xeon).", "r²SCAN relaxation, with no result as it passed its time limit: 21,604 s on 16 vCPUs (AMD EPYC)."]}